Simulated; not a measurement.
{"series": "cyclo[C(C)CHCHCHCH]*, on the clean faces of conductors", "what_changes": "the face", "about": "These values are gathered from the members' own records, and the series may have further members that aren't given here. A pair of members is compared in the methods that have both. The methods disagree on it if two put it in opposite orders, each by more than any stated margin, and it's otherwise too close to tell if one is within that margin. Signs are counted likewise. A percentage is null where the mean size is within the margin. Agreement between methods doesn't show that they're right.", "quantities": [{"quantity": "the energy of 6 CH4(g) → cyclo[C(C)CHCHCHCH]* + 10 H2(g), in eV", "methods_and_checks": ["Plane-wave PAW DFT. rev-vdW-DF2 made the structures and vibrations, from starts that learned potentials proposed, and r²SCAN+rVV10, optB88-vdW and RPBE are single points on those structures. optB88-vdW is close kin to rev-vdW-DF2, so their agreement shows little, and RPBE has no dispersion, so it binds large fragments too weakly. A star marks what is adsorbed. Each fragment is alone in its cell on a clean face, where a film that grows is crowded and rough. Energies are electronic, with no zero-point energy unless they say so. Against 9 binding energies of H, O and small molecules on Ru, Rh and Ir, derived from measurements, the mean absolute error was 0.33 eV (29% of the mean size) in rev-vdW-DF2, 0.49 (43%) in r²SCAN+rVV10, 0.33 (29%) in optB88-vdW and 0.29 (25%) in RPBE. In rev-vdW-DF2, all of them were too strong. RPBE's error is mostly that of NH₃ and two alkanes, which it binds too weakly or not at all. In rev-vdW-DF2, 7 differences between them of over 0.2 eV (0.61 on average) were 25% off, and 100% had the right sign. So rev-vdW-DF2 missed our pass mark (0.2 eV and 25%, with differences under 50% off and 85% right in sign). Trends between faces are barely tested. No measured case had a halogen, a precursor or a large ligand, or was on Mo or a compound."], "members": [{"member": "HfSi(210)", "rev-vdW-DF2": 6.48, "r²SCAN+rVV10": 7.44, "optB88-vdW": 6.45, "RPBE": 8.38}, {"member": "Ir(111)", "rev-vdW-DF2": 5.72, "r²SCAN+rVV10": 6.28, "optB88-vdW": 5.96, "RPBE": 7.98}, {"member": "Ir(211)", "rev-vdW-DF2": 4.96, "r²SCAN+rVV10": 5.51, "optB88-vdW": 5.19, "RPBE": 7.08}, {"member": "Mo(110)", "rev-vdW-DF2": 4.91, "r²SCAN+rVV10": 5.6, "optB88-vdW": 5.07, "RPBE": 7.01}, {"member": "Rh(100)", "rev-vdW-DF2": 5.05, "r²SCAN+rVV10": 5.61, "optB88-vdW": 5.24, "RPBE": 7.31}, {"member": "Rh(111)", "rev-vdW-DF2": 5.64, "r²SCAN+rVV10": 6.22, "optB88-vdW": 5.82, "RPBE": 7.9}, {"member": "Rh(211)", "rev-vdW-DF2": 5.15, "r²SCAN+rVV10": 5.77, "optB88-vdW": 5.29, "RPBE": 7.31}, {"member": "Ru(0001)", "rev-vdW-DF2": 5.16, "r²SCAN+rVV10": 5.81, "optB88-vdW": 5.36, "RPBE": 7.41}, {"member": "δ-Ni₂Si(100)", "rev-vdW-DF2": 6.97, "r²SCAN+rVV10": 7.76, "optB88-vdW": 7.08, "RPBE": 8.87}], "agreement": {"margin": 0.05, "all methods but RPBE": {"on_each_member's_sign": {"agree": 9, "disagree": 0}, "on_each_pair's_order": {"agree": 31, "disagree": 1, "too_close_to_tell": 4}}, "all methods": {"on_each_member's_sign": {"agree": 9, "disagree": 0}, "on_each_pair's_order": {"agree": 31, "disagree": 1, "too_close_to_tell": 4}}, "r²SCAN+rVV10 against rev-vdW-DF2": {"on_each_member's_sign": {"agree": 9, "disagree": 0}, "on_each_pair's_order": {"agree": 33, "disagree": 0, "too_close_to_tell": 3}, "mean_difference": 0.662, "mean_absolute_difference_as_percent_of_the_mean_size": 11.9, "mean_absolute_difference_in_changes_between_members_as_percent_of_their_mean_size": 18.2}, "optB88-vdW against rev-vdW-DF2": {"on_each_member's_sign": {"agree": 9, "disagree": 0}, "on_each_pair's_order": {"agree": 32, "disagree": 0, "too_close_to_tell": 4}, "mean_difference": 0.158, "mean_absolute_difference_as_percent_of_the_mean_size": 3.0, "mean_absolute_difference_in_changes_between_members_as_percent_of_their_mean_size": 10.9}, "RPBE against rev-vdW-DF2": {"on_each_member's_sign": {"agree": 9, "disagree": 0}, "on_each_pair's_order": {"agree": 33, "disagree": 0, "too_close_to_tell": 3}, "mean_difference": 2.13, "mean_absolute_difference_as_percent_of_the_mean_size": 38.4, "mean_absolute_difference_in_changes_between_members_as_percent_of_their_mean_size": 20.3}}}]}